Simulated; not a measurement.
{"formula": "MnPt7Ge2Bi2", "space_group": "I4/mmm", "property": "relaxed structure and formation energy", "method": {"name": "r²SCAN", "program": "dft", "known_error": "On magnetic metals in our tests, it missed measured formation enthalpies by 0.08 eV per atom and volumes by 2% on average. Its competing phases and elements may have used any of our builds. Put on one zero, their energies agreed within 0.13 meV per atom in nine of ten, but about one magnetic run in fifty ended in another state."}, "notes": ["A learned potential took the relaxation's first steps, and DFT finished it. No distortion of lower symmetry was looked for, except any that an order of spins or orbitals brings, so the crystal may be unstable against one.", "The values with spin–orbit coupling rest on a further run, with no atom moved and the spins started along c. All the others leave it out. In our tests on four compounds of Pb, formation energies lay 0.12 eV per atom below measured enthalpies on average without the coupling, and 0.03 below with it.", "The hull is built from a list of measured and predicted phases of these elements, in the same method. Most of those were relaxed by a learned potential and then loosely by DFT, which in a few left the potential's cell as it was.", "In our tests the cohesive energies of 22 transition metals missed by 0.4 eV per atom on average, and a compound carries its elements' errors in proportion.", "Without spin–orbit coupling, which lowers free atoms of Tl, Pb, Bi and Po, the cohesive energy is too high.", "The states at the Fermi level are averaged over about 0.1 eV.", "A label such as Pt1 counts that element's sites, in the structure's order.", "Our list of phases has no other structure of this formula, so none was compared.", "r²SCAN can give a metal moments that are too large, or that the real one lacks, and can choose the wrong order."], "values": {"formation_energy_eV_per_atom": -0.385, "energy_above_hull_meV_per_atom": 50, "cohesive_energy_eV_per_atom": 4.99, "band_gap_eV": 0.0, "states_at_fermi_level_per_eV_per_atom": 0.49, "unenhanced_sommerfeld_coefficient_mJ_per_K2_per_mol_of_atoms": 1.16, "density_g_per_cm3": 14.07, "volume_Å3_per_atom": 19.51, "magnetic_order": "antiferromagnetic", "kind_of_order_is_decided_in_this_method": true, "net_moment_μB_per_formula_unit": 0.0, "formation_energy_with_spin_orbit_eV_per_atom": -0.333, "band_gap_with_spin_orbit_eV": 0.0, "states_at_fermi_level_with_spin_orbit_per_eV_per_atom": 0.5, "dimensions_of_bonding": 3, "is_polar": false, "nearest_neighbours_Å": {"Pt–Ge": 2.43, "Mn–Pt": 2.78, "Pt–Bi": 2.81}, "neighbours": {"Mn": "12 Pt (4 at 2.78 and 8 at 2.80 Å) [cuboctahedron]", "Pt1": "4 Mn at 2.78 Å and 8 Pt at 2.80 Å [cuboctahedron]", "Pt2": "1 Ge at 2.43 Å and 5 Bi (4 at 2.81 and 1 at 2.84 Å)", "Pt3": "2 Ge at 2.49 Å (104° apart), 6 Pt (4 at 2.78 and 2 at 2.80 Å) and 2 Mn at 2.80 Å", "Ge": "5 Pt (1 at 2.43 and 4 at 2.49 Å)", "Bi": "5 Pt (4 at 2.81 and 1 at 2.84 Å) [square pyramid]"}, "shortest_distances_of_other_pairs_Å": {"Bi–Bi": 3.67, "Mn–Mn": 3.93, "Ge–Ge": 3.93, "Ge–Bi": 4.0}, "lowest_mixture_of_other_formulas": [{"formula": "Pt2Ge", "space_group": "I4/mmm", "share_of_atoms": 0.375, "formation_energy_eV_per_atom": -0.428, "structure_is_by_analogy": true}, {"formula": "Mn2Pt5Ge", "space_group": "Pbam", "share_of_atoms": 0.333, "formation_energy_eV_per_atom": -0.58, "structure_is_from": "Alexandria"}, {"formula": "PtBi", "space_group": "P6_3/mmc", "share_of_atoms": 0.167, "formation_energy_eV_per_atom": -0.277, "structure_is_from": "the Materials Project"}, {"formula": "PtBi2", "space_group": "Pbca", "share_of_atoms": 0.125, "formation_energy_eV_per_atom": -0.276, "structure_is_from": "the Materials Project"}], "energy_above_that_mixture_meV_per_atom": 50}, "structure": {"cell": {"a": 3.927, "c": 30.367}, "sites": [["Mn", "2a", 0, 0, 0], ["Pt", "2b", 0, 0, 0.5], ["Pt", "4e", 0, 0, 0.3042], ["Pt", "8g", 0, 0.5, 0.0656], ["Ge", "4e", 0, 0, 0.3841], ["Bi", "4e", 0, 0, 0.2106]], "relaxed_in": "r²SCAN", "before_relaxation": {"source": "a calculated one from the Alexandria database", "space_group": "I4/mmm", "cell": {"a": 3.948, "c": 30.717}, "sites": [["Mn", "2a", 0, 0, 0], ["Pt", "2b", 0, 0, 0.5], ["Pt", "4e", 0, 0, 0.3044], ["Pt", "8g", 0, 0.5, 0.0649], ["Ge", "4e", 0, 0, 0.3841], ["Bi", "4e", 0, 0, 0.2106]]}}, "notes_on_the_results": {"notes": ["The formation energy is relative to antiferromagnetic δ-Mn (lower in r²SCAN than its usual form), fcc Pt, diamond Ge and rhombohedral Bi."]}, "run_times": {"relaxation_and_ground_state": ["The learned potential PET-OMat, first guess at the structure, which DFT may not use (12 atoms): 8 s on 4 vCPUs (AMD EPYC).", "r²SCAN single point, 2 runs (12 atoms, spin-polarised): 12 s (49 k-points) and 30 s (200 k-points, light settings) on 4 vCPUs (Intel Xeon).", "r²SCAN single point, 5 runs (spin-polarised): from 12 s (12 atoms, 400 k-points) to 39 s (24 atoms, 100 k-points, light settings) on 16 vCPUs, summing to 2.0 min.", "r²SCAN relaxation, 3 runs (spin-polarised): from 11 s (12 atoms, 200 k-points, 5 steps) to 40 s (24 atoms, 200 k-points, 4 steps) on 16 vCPUs (AMD EPYC), summing to 71 s.", "r²SCAN single point with band energies (24 atoms, 200 k-points, bands at 77 k-points, spin-polarised): 51 s on 16 vCPUs (AMD EPYC).", "r²SCAN single point with density of states (24 atoms, 64 k-points, 512-point k-mesh for the density of states, spin-polarised): 27 s on 16 vCPUs (AMD EPYC).", "r²SCAN+SOC single point with density of states (24 atoms, 64 k-points, 512-point k-mesh for the density of states): 2.2 min on 16 vCPUs (AMD EPYC).", "Together these used 1.8 vCPU-hours."]}}